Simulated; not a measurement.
{"formula": "BaPdAs", "space_group": "P-6m2", "property": "surface energy and work function", "of": {"face": "(0 0 0 1)", "termination": "half a plane of Ba, with PdAs at 2.37 Å beneath it as cut"}, "method": {"name": "r²SCAN+rVV10 on a slab", "program": "dft", "known_error": "In our r²SCAN tests, work functions were 0.2 eV too low on average and up to 0.7 (37 faces of 16 crystals), and five elements' mean surface energies within 21% of measurement; compounds' are untested."}, "notes": ["The surface stress is rough: in our test on one face of a metal, it went from 0.8 to 1.9 N/m with the mesh and the thickness.", "The cut leaves half of one plane on each side, and a face that ends in a whole plane can have very different values.", "The cut breaks 18.4 Ba–As (3.45 Å) and 18.4 Ba–Pd (3.45 Å) bonds per nm², for the two new faces together.", "The slab is bare and stoichiometric. A learned potential (PET-OMat) chose its cut and starting positions, from which r²SCAN+rVV10 relaxed it. A reconstruction may have been missed, and no other thickness was tried."], "structure": {"cell": {"a": 4.339, "c": 4.744}, "sites": [["Ba", "1a", 0, 0, 0], ["Pd", "1d", "1/3", "2/3", 0.5], ["As", "1f", "2/3", "1/3", 0.5]], "relaxed_in": "r²SCAN+rVV10", "starting_structure": "a calculated one from the Materials Project", "slab": {"atoms": 18, "thickness_A": 14.2, "surface_cell": {"a": 4.34, "b": 7.52, "gamma": 90.0}}}, "values": {"surface_energy_J_per_m2": 1.12, "work_function_eV": 1.33, "tensile_surface_stress_averaged_over_directions_N_per_m": 0.2, "outer_atoms_move_out_from_slab_middle_A": {"Ba": -0.41}}, "ground_state": {"method": "r²SCAN+rVV10", "program": "dft", "energy_above_hull_meV_per_atom": 0, "magnetic_order": "none"}, "run_times": {"this_property": ["The learned potential PET-OMat, first guess at the structure, which DFT may not use (3 atoms): 8 s on 4 vCPUs (AMD EPYC).", "The learned potential PET-OMat, screening and relaxations of candidate slabs, 3 runs (at most 112 atoms): from 25 s (1 face) to 93 s (12 faces) on 16 vCPUs (AMD EPYC), summing to 2.5 min.", "r²SCAN+rVV10 relaxation in a fixed cell, 4 runs (cell with vacuum): from 22 s (12 atoms, 72 k-points, 4 steps) to 82 s (24 atoms, 36 k-points, 6 steps) on 16 vCPUs (AMD EPYC), summing to 3.1 min.", "r²SCAN+rVV10 single point, 5 runs: from 18 s (12 atoms, 156 k-points, cell with vacuum) to 90 s (15 atoms, 169 k-points, cell with vacuum) on 16 vCPUs (AMD EPYC), summing to 3.9 min.", "r²SCAN+rVV10 single point, 3 runs: from 62 s (3 atoms, 2,808 k-points) to 2.0 min (3 atoms, 3,718 k-points) on 4 vCPUs (AMD EPYC), summing to 4.6 min.", "Together these used 2.8 vCPU-hours.", "These runs were for 4 cuts of its faces together."]}}